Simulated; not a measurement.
{"formula": "InAlN2", "space_group": "I-42d", "property": "Seebeck coefficient against doping and temperature", "of": {"carriers": "electrons"}, "method": {"name": "Boltzmann equation at a constant relaxation time, on r²SCAN's bands with spin–orbit coupling", "program": "The DFT code and BoltzTraP2 26.3.1"}, "notes": ["BoltzTraP2 interpolated the bands from 192 k-points that symmetry leaves distinct, and misses further points near the edges by about 2 meV.", "Each mass is that of one parabolic band with as many electrons and the same conductivity or Seebeck coefficient.", "The values without an axis are for grains of all orientations side by side.", "While one sign of carrier conducts, the coefficient depends on how the relaxation time changes with energy, and not on its length. The second set of values has scattering in proportion to the density of states, which in doped crystals missed measurements by more, nearly always falling short, and sometimes had the wrong sign.", "The highest power factor is sought among the dopings of 10¹⁷ to 10²¹ per cm³ that give the coefficient the carriers' own sign, and leave the Fermi level within 0.5 eV of the gap.", "Doping only moves the Fermi level in the static crystal's bands, which is crude at 10²¹ per cm³. Phonon drag and polarons are left out, and whether the crystal can be so doped or so heated isn't calculated.", "The remaining notes are on the crystal's structure and ground state.", "The gap in r²SCAN is typically 20 to 30% too narrow, by our tests."], "caution": "Some of these results are doubtful; see the notes after them.", "values": {"net_doping_per_cm3": [1e+18, 1e+19, 1e+20, 1e+21], "seebeck_coefficient_microvolt_per_K": {"300 K": [-291, -120, -32, null], "600 K": [-382, -195, -64, null], "900 K": [-438, -246, -93, null]}, "seebeck_coefficient_with_scattering_by_density_of_states_microvolt_per_K": {"300 K": [-240, -82, -13, null], "600 K": [-328, -145, -29, null], "900 K": [-380, -190, -47, null]}, "seebeck_coefficient_by_axis_microvolt_per_K": {"a": {"300 K": [-291, -120, -32, null], "600 K": [-383, -195, -64, null], "900 K": [-439, -247, -94, null]}, "c": {"300 K": [-291, -119, -32, null], "600 K": [-382, -194, -63, null], "900 K": [-437, -245, -92, null]}}, "conductivity_over_relaxation_time_1e18_per_ohm_m_s": {"300 K": [0.13, 1.3, 10, null], "600 K": [0.12, 1.2, 10, null], "900 K": [0.12, 1.1, 9.7, null]}, "conductivity_over_relaxation_time_by_axis_1e18_per_ohm_m_s": {"a": {"300 K": [0.13, 1.3, 10, null], "600 K": [0.12, 1.2, 10, null], "900 K": [0.12, 1.1, 9.8, null]}, "c": {"300 K": [0.13, 1.3, 10, null], "600 K": [0.12, 1.2, 9.8, null], "900 K": [0.12, 1.1, 9.6, null]}}, "fermi_level_above_the_conduction_band_bottom_eV": {"300 K": [-0.02, 0.07, 0.33, null], "600 K": [-0.1, 0.04, 0.32, null], "900 K": [-0.2, -0.01, 0.31, null]}, "conductivity_mass_in_electron_masses": {"300 K": [0.21, 0.22, 0.28, null], "600 K": [0.23, 0.24, 0.28, null], "900 K": [0.24, 0.25, 0.29, null]}, "seebeck_mass_in_electron_masses": {"300 K": [0.2, 0.21, 0.23, null], "600 K": [0.21, 0.21, 0.23, null], "900 K": [0.22, 0.22, 0.24, null]}, "highest_power_factor_over_relaxation_time_1e10_W_per_m_K2_s": {"300 K": 1.8, "600 K": 5.0, "900 K": 9.0}, "doping_at_that_power_factor_per_cm3": {"300 K": 8e+18, "600 K": 2e+19, "900 K": 5e+19}, "seebeck_coefficient_at_that_power_factor_microvolt_per_K": {"300 K": -131, "600 K": -136, "900 K": -136}, "gap_of_these_bands_eV": 1.81}, "structure": {"cell": {"a": 4.707, "c": 9.184}, "sites": [["In", "4a", 0, 0, 0], ["Al", "4b", 0, 0, 0.5], ["N", "8d", 0.2985, 0.25, 0.125]], "relaxed_in": "r²SCAN", "starting_structure": "a calculated one from the Alexandria database"}, "ground_state": {"method": "r²SCAN", "program": "dft", "energy_above_hull_meV_per_atom": 35, "magnetic_order": "none"}, "notes_on_the_results": {"notes": ["The bands have a gap of 1.81 eV, against a gap of 1.81 eV without spin–orbit coupling.", "Within 0.3 eV of their bottom, the conduction bands have minima at Γ (one valley).", "A null Seebeck coefficient at one doping is where the Fermi level would lie over 0.5 eV beyond the gap, which wasn't calculated.", "The remaining notes are on the crystal's structure and ground state.", "Another structure of this formula, one from the Materials Project in space group Pna2_1, lies 22 meV per atom below the crystal."], "on_the_method": {"known_error": "In our only tests with gaps over 1 eV in r²SCAN, on three oxides and TiCoSb, whose gaps reach 2.2 eV, it fell short of all 14 measured coefficients, typically by a third."}}, "run_times": {"this_property": ["r²SCAN+SOC single point with band energies, 3 runs (8 atoms, 5×5×5 k-mesh): from 7 s (bands at 48 k-points) to 16 s (bands at 128 k-points) on 16 vCPUs (AMD EPYC), summing to 32 s.", "BoltzTraP2, band interpolation and Boltzmann transport (8 atoms, 14 bands, 192 irreducible k-points): 11 s on 4 vCPUs (AMD EPYC).", "BoltzTraP2, band interpolation and search for valleys (8 atoms, 14 bands, 192 irreducible k-points): 5 s on 4 vCPUs (AMD EPYC).", "Together these used 9.6 vCPU-minutes."]}}